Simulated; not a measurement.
{"formula": "ScRu6P4", "space_group": "P-6m2", "property": "plasma frequency and Fermi velocity", "method": {"name": "r²SCAN", "program": "The DFT code and BoltzTraP2 26.3.1", "known_error": "In our tests on 28 metals, its plasma frequencies missed the measured ones by 13% in the median and were mostly too high, most of all in the magnets Fe and FeSn, at 1.7 and 2.6 times the measured."}, "notes": ["BoltzTraP2 interpolated the bands from 140 irreducible k-points. The sums over the Fermi surface are at 300 K, without spin–orbit coupling. The plasma frequency is Drude's, unscreened. All electrons are taken to have one mean free path λ, which isn't calculated. Correlations that make electrons heavier are left out."], "structure": {"cell": {"a": 6.89, "c": 3.648}, "sites": [["Sc", "1a", 0, 0, 0], ["Ru", "3j", 0.5358, 0.4642, 0], ["Ru", "3k", 0.1968, 0.8032, 0.5], ["P", "1c", "1/3", "2/3", 0], ["P", "3k", 0.8141, 0.1859, 0.5]], "relaxed_in": "r²SCAN", "starting_structure": "a calculated one from the Materials Project"}, "values": {"plasma_frequency_eV": 3.06, "rms_fermi_velocity_1e5_m_per_s": 3.5, "resistivity_times_mean_free_path_1e-16_ohm_m2": 20.2, "lowest_plasma_frequency_eV": 2.03, "highest_plasma_frequency_eV": 4.45, "resistivity_times_mean_free_path_along_best_axis_1e-16_ohm_m2": 9.71, "resistivity_times_mean_free_path_along_worst_axis_1e-16_ohm_m2": 43.7}, "ground_state": {"method": "r²SCAN", "program": "dft", "energy_above_hull_meV_per_atom": 0, "magnetic_order": "none"}, "notes_on_the_results": {"notes": ["The plasma frequency is 2.03 eV in the ab plane and 4.45 along c, with a root mean square of 3.06.", "The resistivity times λ is 43.7 × 10⁻¹⁶ Ω m² in the ab plane and 9.71 along c, with a harmonic mean of 20.2."]}, "run_times": {"this_property": ["r²SCAN single point with band energies (11 atoms, 396 k-points, bands at 56 k-points): 16 s on 4 vCPUs (AMD EPYC).", "r²SCAN single point with band energies, 2 runs (11 atoms, 396 k-points): 13 s (bands at 140 k-points) and 17 s (bands at 320 k-points) on 16 vCPUs (AMD EPYC).", "BoltzTraP2, band interpolation and Boltzmann transport, 2 runs (11 atoms, 4 bands): 3 s (56 irreducible k-points) and 3 s (140 irreducible k-points) on 4 vCPUs (AMD EPYC).", "Together these used 9.5 vCPU-minutes."]}}